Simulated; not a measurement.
{"formula": "Sr2GaSi", "space_group": "Amm2", "property": "optical response and colour of a metal", "method": {"name": "r²SCAN", "program": "dft", "known_error": "In our tests on 21 metals, its reflectance near 633 nm missed the measured one by 4 percentage points in the median, but by 19 to 28 in copper, TiN and AuAl₂, and in an earlier test by 38 in VN."}, "notes": ["The spectrum is that of independent particles, without local fields or spin–orbit coupling. The free electrons' damping isn't calculated, but taken as 0.1 eV. The transitions between bands are smeared by 0.1 eV, and their lifetimes, which would smooth peaks and dips, are left out.", "A reflectance is a flat surface's at normal incidence, and the colour is that of its mirror reflection in daylight. They and ε are means over polarisations. The film is free-standing and has that mean ε, and the sunlight is AM1.5G. The sphere is far smaller than the wavelength, and a value for a range is a mean over photon energy. The dip is the lowest clear local minimum from 390 to 750 nm, and its place is only rough.", "The lowest plasmon is taken as the first energy at which ε₁ rises through zero with an ε₂ under 2, or under 5 if that zero is sharp. The strongest peak of energy loss can lie far higher. Over 8 eV ε₁ often grazes zero, so the plasmon can be many eV wide, and another zero could have counted. Its energy hasn't been tested against measurement."], "structure": {"cell": {"a": 4.228, "b": 4.719, "c": 11.798}, "sites": [["Sr", "2a", 0, 0, 0], ["Sr", "2b", 0.5, 0, 0.2801], ["Ga", "2a", 0, 0, 0.7005], ["Si", "2b", 0.5, 0, 0.5756]], "relaxed_in": "r²SCAN", "starting_structure": "a calculated one from the Materials Project"}, "values": {"unscreened_plasma_energy_of_free_electrons_eV": 2.18, "least_unscreened_plasma_energy_over_polarisations_eV": 0.98, "polarisation_of_plasmon_and_onset": "along b", "lowest_plasmon_eV": 11.67, "interband_onset_eV": 0.39, "reflectance_percent": {"450 nm": 43, "550 nm": 40, "633 nm": 46, "650 nm": 46}, "permittivity_at_633_nm": {"ε1": 6.3, "ε2": 17}, "dip_in_reflectance": {"wavelength_nm": 520, "reflectance_percent": 38}, "interband_ε2": {"0.5 eV": 1.8, "0.75 eV": 6.2, "1 eV": 7.7, "1.25 eV": 11, "1.5 eV": 12, "2 eV": 16, "3 eV": 12, "5 eV": 5.9}, "colour_CIELAB": {"L*": 71, "a*": 6, "b*": -1, "C*": 6}, "sunlight_absorbed_by_an_opaque_piece_percent": 58, "daylight_through_a_10_nm_film_percent": 32, "width_of_hyperbolic_range_eV": 0.32, "absorption_of_a_small_sphere_in_water_um2_per_um3": {"400 to 700 nm": 15, "700 to 1350 nm": 5.2}, "mean_interband_ε2_from_800_to_2500_nm": 8.1}, "ground_state": {"method": "r²SCAN", "program": "dft", "energy_above_hull_meV_per_atom": 3, "magnetic_order": "none"}, "notes_on_the_results": {"notes": ["The free electrons' plasma energy is 2.18 eV (1.8 along a, 3.2 along b and 1.0 along c). The plasmon is given for light polarised along b, where the crystal conducts best. That polarisation's ε₁ first rises through zero at 1.22 eV, but with an ε₂ of 4.6 that is too damped to count as a plasmon. With such a loss a zero counts only if its width is under a fifth of its energy, and this one's width is 0.54 eV. The lowest zero that is sharp, or has little loss, is the plasmon at 11.67 eV.", "Up to 8 eV, the mean ε₂ of the transitions between bands has a local peak of 18 at 1.9 eV. For light polarised along b, the ε₂ of the transitions between bands first reaches 1 at 0.39 eV. A clear window, in which it stays under 1 just above the plasmon, is looked for only where the plasmon lies under 5 eV.", "At 633 nm, by axis, ε is −0.84 + 25i along a, 5.0 + 9.6i along b and 15 + 17i along c. Depending on the polarisation, it reflects 58% along a, 36% along b and 46% along c, a contrast of 22 points.", "The absorption of a small sphere of it in water has no strong, clear peak between 0.5 and 5 eV, but rises to 73 μm² per μm³ by 5 eV. The sphere's plasmon needs ε₁ near −3.5 and a small ε₂.", "From 0.3 eV, the lowest energy that is looked at, to 0.62 eV the crystal is hyperbolic: ε₁ is negative for one polarisation and positive for another, and in both larger in size than ε₂. The loss matters least at 0.40 eV, where ε is 4.0 + 5.1i along a, −45 + 16i along b and 11 + 3.6i along c. Its upper end is set by the negative ε₁, and just beyond it ε is −8.3 + 8.4i along b."]}, "run_times": {"this_property": ["r²SCAN single point with independent-particle optics (4 atoms, 480 k-points, 43 empty bands): 6.7 min on 4 vCPUs (AMD EPYC)."]}}